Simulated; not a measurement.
{"formula": "SrSc2F8", "space_group": "C2/m", "property": "point defect", "of": {"defect": "Li on Sr's site"}, "method": {"name": "HSE06 supercell at one k-point, with the atoms held where r²SCAN left them after a search in PBEsol, and corrected for its size", "program": "VASP 6.6.1, with our DFT code for the band gap and the permittivities, and pydefect 0.10.1 for the correction", "known_error": "Only two deep acceptors' levels were checked, which were 0.06 and 0.13 eV deeper than measured; it binds localised holes less deeply than our study in r²SCAN, by up to 2 eV in the widest gaps."}, "notes": ["Charges from +1 to −1 were calculated, in a supercell of 66 atoms whose images lie 9.5 Å apart. There, at one mean-value k-point, away from Γ, VASP relaxed ten defect structures with PBEsol, and then, with r²SCAN, the best at each charge that the defect held. A relaxation stops, often at its first step in the second functional, once it is predicted to gain under 4 meV more in the first or 8 meV in the second, and that gain is counted. One that runs out of steps may have up to 50 meV left. The size correction (after Kumagai and Oba) uses a static permittivity of 10.9 to 13.7 by axis.", "Only the nearest neighbours are listed, so longer bonds may be left out.", "The remaining notes are on the crystal's structure and ground state.", "The gap of a halide in r²SCAN is typically 25 to 35% too narrow, by our tests."], "caution": "Some of these results are doubtful; see the notes after them.", "structure": {"cell": {"a": 6.547, "b": 9.784, "c": 4.026, "beta": 100.07}, "sites": [["Sr", "2a", 0, 0, 0], ["Sc", "4h", 0, 0.3237, 0.5], ["F", "4g", 0, 0.2593, 0], ["F", "4i", 0.3928, 0, 0.2216], ["F", "8j", 0.1894, 0.1388, 0.5674]], "relaxed_in": "r²SCAN", "starting_structure": "a calculated one from the Alexandria database"}, "values": {"host_band_gap_eV": 8.1, "stable_charges": [0, -1], "further_charges_may_be_stable": true, "transition_levels": [{"charges": "0/-1", "above_valence_band_eV": 1.22, "below_conduction_band_eV": 6.88}]}, "ground_state": {"method": "r²SCAN", "program": "our DFT code", "energy_above_hull_meV_per_atom": 13, "magnetic_order": "none"}, "notes_on_the_results": {"notes": ["VASP then ran HSE06 on two of the defect's structures and on the perfect cell, with the atoms held. Those are the states that were stable in r²SCAN or might become so, and the hybrid hasn't tested any other charge. The valence-band top is the perfect cell's highest level, moved by r²SCAN's step from its k-point to the true top, and the gap of 8.1 eV is HSE06's by our DFT code.", "As the Fermi level rises through the gap, the defect's charge goes from 0 to −1. (0/−1) lies 1.22 eV above the valence-band top and 6.88 eV below the conduction-band bottom. No positive state was found to be stable in the gap (but no starting structure put a second hole into the first one's distortion).", "Counting from the valence-band top, the study from r²SCAN's energies, in the same gap, has (0/−1) at 2.68 eV. That study's energy at a charge of 0 isn't plain r²SCAN's, whose self-interaction tends to spread a carrier. The trapped hole's energy is taken from its orbital, as calculated in the same structure without that carrier.", "At a charge of −1, it has 7 F at 2.08 to 2.69 Å, where Sr had 12 F at 2.54 to 2.76 Å (of which 5 F are now 2.93 to 3.69 Å away), and lies 1.0 Å off the site. At a charge of 0, with one unpaired electron and 87% of the atoms' spin on one F, it has 4 F at 1.86 to 1.94 Å, where Sr had 12 F at 2.54 to 2.76 Å (of which 8 F are now 2.75 to 3.71 Å away), and lies 1.1 Å off the site, and one F atom has moved 1.6 Å towards the defect's site.", "With self-interaction taken out, the study in r²SCAN traps a hole 2.68 eV from the valence-band top, at a charge of 0. Methods can differ by half an eV or more on such a carrier, even on one structure.", "HSE06 often makes so wide a gap too narrow, by a few tenths of an eV or, in the widest, by over 2 eV, so levels may lie further from one edge or both than is given, and one just inside the true gap may be missed."]}, "run_times": {"this_property": ["Our DFT code, r²SCAN single point (11 atoms, 80 k-points): 13 s on 4 vCPUs (Intel Xeon).", "Our DFT code, HSE06 single point with band energies (11 atoms, 45 k-points, bands at 3 k-points): 24 s on 16 vCPUs (AMD EPYC).", "Our DFT code, r²SCAN single point with band energies (11 atoms, 175 k-points, bands at 4 k-points): 20 s on 4 vCPUs (Intel Xeon).", "Our DFT code, r²SCAN DFPT Γ-point phonons, permittivity and Born charges with their ground state (11 atoms, 80 k-points, further k-points of its own for the field's response): 18 s on 16 vCPUs (AMD EPYC).", "pydefect, finite-size charge corrections, 23 runs: 2 to 4 s each on 4 vCPUs (AMD EPYC), summing to 55 s.", "Its runs, timed or not, include those on the perfect crystal, and the semilocal search for the defect's structures."]}}